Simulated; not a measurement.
{"formula": "Cs3(NH3)4F3", "space_group": "I-43d", "property": "elastic stiffness", "method": {"name": "r²SCAN, from the stresses under strains of about 1% with the atoms relaxed, at 0 K", "program": "dft", "known_error": "In our tests of r²SCAN on semiconductors and insulators without moments, the bulk modulus was typically 6% from the measured one (167 crystals), and the shear modulus 4%, mostly too high (57)."}, "notes": ["The constants are the independent ones, in Voigt's notation.", "The first three moduli are a polycrystal's, as Hill's means of Reuss's and Voigt's bounds, and they give the sound speeds and the Debye temperature. The hydrostatic bulk modulus is a single crystal's, in the limit of zero pressure. The minimum conductivity is Cahill's estimate of what vibrations alone would carry in the same solid fully disordered, at high temperature, and isn't the crystal's.", "An elastically stable crystal can still have unstable vibrations.", "The remaining notes are on the crystal's structure and ground state.", "The gap in r²SCAN is typically 20 to 30% too narrow, by our tests."], "values": {"bulk_modulus_GPa": 23.9, "shear_modulus_GPa": 9.1, "young_modulus_GPa": 24.1, "poisson_ratio": 0.33, "elastically_stable": true, "elastic_constants_GPa": {"C11": 35.7, "C12": 18.1, "C44": 9.2}, "density_g_per_cm3": 3.21, "hydrostatic_bulk_modulus_GPa": 23.9, "bulk_modulus_bounds_GPa": [23.9, 23.9], "shear_modulus_bounds_GPa": [9.1, 9.1], "universal_anisotropy_index": 0.0, "bulk_over_shear_modulus": 2.64, "young_moduli_along_x_y_z_GPa": [23.5, 23.5, 23.5], "linear_compressibilities_along_x_y_z_per_TPa": [13.9, 13.9, 13.9], "longitudinal_sound_speed_km_per_s": 3.35, "transverse_sound_speed_km_per_s": 1.68, "mean_sound_speed_km_per_s": 1.88, "debye_temperature_K": 243, "minimum_lattice_thermal_conductivity_W_per_m_K": 0.7}, "structure": {"cell": {"a": 10.267}, "sites": [["Cs", "12a", 0.375, 0, 0.25], ["N", "16c", 0.0968, 0.0968, 0.0968], ["H", "48e", 0.0195, 0.0591, 0.1471], ["F", "12b", 0.875, 0, 0.25]], "relaxed_in": "r²SCAN", "starting_structure": "a calculated one from the Materials Project"}, "ground_state": {"method": "r²SCAN", "program": "dft", "energy_above_hull_meV_per_atom": 0, "magnetic_order": "none"}, "run_times": {"this_property": ["r²SCAN relaxation in a fixed cell for the elastic constants, 3 runs (44 atoms, 32 k-points): from 10 s (1 step) to 25 s (5 steps) on 16 vCPUs (AMD EPYC), summing to 57 s."]}}